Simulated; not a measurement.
{"formula": "CsTl2AgI4", "space_group": "Cmcm", "property": "Bader charges", "method": {"name": "r²SCAN+rVV10, with Bader's analysis of the density", "program": "our DFT code", "known_error": "In our tests on over 100 crystals, our DFT code's and VASP's mean charges of an element differed by 0.01 e in the median, and by about 0.3 e at most, in perchlorates, where our DFT code's match a calculation with all the electrons."}, "notes": ["Sites are numbered by element in the order of the structure's list, and are given only where an element's atoms differ by 0.05 e or more.", "A Bader charge is not an oxidation state: in a salt it's usually smaller, and in an alloy it also counts how the atoms share the space.", "Our own script averages the atoms' charges, and gives any maximum of the density on a bond between two like atoms of a non-metal or metalloid to those atoms.", "The values leave out spin–orbit coupling.", "The remaining notes are on the crystal's structure and ground state.", "r²SCAN+rVV10 puts Cu's and Ag's filled d levels too high, so such a compound's gap is typically 1 to 2 eV too narrow, and can close.", "With spin–orbit coupling a gap in r²SCAN+rVV10 is usually too narrow, so it needn't be nearer the real one than the gap without."], "values": {"mean_charges_e": {"Cs": 0.83, "Tl": 0.59, "Ag": 0.32, "I": -0.58}, "charges_of_unlike_sites_e": {"I1": -0.63, "I2": -0.53, "I3": -0.58}, "mean_basin_volumes_Å3": {"Cs": 41.8, "Tl": 33.0, "Ag": 25.0, "I": 51.9}}, "structure": {"cell": {"a": 4.833, "b": 16.593, "c": 17.08}, "sites": [["Cs", "4c", 0, 0.1078, 0.25], ["Tl", "8f", 0, 0.3675, 0.0545], ["Ag", "4c", 0, 0.836, 0.25], ["I", "4a", 0, 0, 0], ["I", "4c", 0, 0.4297, 0.25], ["I", "8f", 0, 0.2721, 0.621]], "relaxed_in": "r²SCAN+rVV10", "starting_structure": "a calculated one from the Alexandria database"}, "ground_state": {"method": "r²SCAN+rVV10", "program": "our DFT code", "energy_above_hull_meV_per_atom": 33, "magnetic_order": "none"}, "run_times": {"this_property": ["Our DFT code, r²SCAN+rVV10 single point with Bader charges (16 atoms, 80 k-points): 23 s on 16 vCPUs (Intel Xeon)."]}}